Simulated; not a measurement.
{"formula": "Ba2Ca3Al5Si5", "space_group": "P-6m2", "property": "optical response and colour of a metal", "method": {"name": "r²SCAN", "program": "dft", "known_error": "In our tests on 21 metals, its reflectance near 633 nm missed the measured one by 4 percentage points in the median, but by 19 to 28 in copper, TiN and AuAl₂, and in an earlier test by 38 in VN."}, "notes": ["The spectrum is that of independent particles, without local fields or spin–orbit coupling. The free electrons' damping isn't calculated, but taken as 0.1 eV. The transitions between bands are smeared by 0.1 eV, and their lifetimes, which would smooth peaks and dips, are left out.", "A reflectance is a flat surface's at normal incidence, and the colour is that of its mirror reflection in daylight. They and ε are means over polarisations. The film is free-standing and has that mean ε, and the sunlight is AM1.5G. The sphere is far smaller than the wavelength, and a value for a range is a mean over photon energy. The dip is the lowest clear local minimum from 390 to 750 nm, and its place is only rough.", "The lowest plasmon is taken as the first energy at which ε₁ rises through zero with an ε₂ under 2, or under 5 if that zero is sharp. The strongest peak of energy loss can lie far higher. Over 8 eV ε₁ often grazes zero, so the plasmon can be many eV wide, and another zero could have counted. Its energy hasn't been tested against measurement."], "values": {"unscreened_plasma_energy_of_free_electrons_eV": 3.31, "least_unscreened_plasma_energy_over_polarisations_eV": 1.8, "polarisation_of_plasmon_and_onset": "across c", "lowest_plasmon_eV": 12.23, "interband_onset_eV": null, "reflectance_percent": {"450 nm": 37, "550 nm": 41, "633 nm": 36, "650 nm": 36}, "permittivity_at_633_nm": {"ε1": 6.8, "ε2": 7.5}, "dip_in_reflectance": {"wavelength_nm": 720, "reflectance_percent": 35}, "interband_ε2": {"0.5 eV": 19, "0.75 eV": 11, "1 eV": 14, "1.25 eV": 12, "1.5 eV": 11, "2 eV": 7.4, "3 eV": 13, "5 eV": 6.6}, "colour_CIELAB": {"L*": 69, "a*": -5, "b*": 3, "C*": 5}, "sunlight_absorbed_by_an_opaque_piece_percent": 57, "daylight_through_a_10_nm_film_percent": 39, "width_of_hyperbolic_range_eV": 0.0, "absorption_of_a_small_sphere_in_water_um2_per_um3": {"400 to 700 nm": 13, "700 to 1350 nm": 8.6}, "mean_interband_ε2_from_800_to_2500_nm": 13}, "structure": {"cell": {"a": 4.24, "c": 23.44}, "sites": [["Ba", "2g", 0, 0, 0.2018], ["Ca", "1a", 0, 0, 0], ["Ca", "2g", 0, 0, 0.4069], ["Al", "1d", "1/3", "2/3", 0.5], ["Al", "2h", "1/3", "2/3", 0.317], ["Al", "2i", "2/3", "1/3", 0.0823], ["Si", "1f", "2/3", "1/3", 0.5], ["Si", "2h", "1/3", "2/3", 0.098], ["Si", "2i", "2/3", "1/3", 0.3101]], "relaxed_in": "r²SCAN", "starting_structure": "a calculated one, made by putting other elements into a structure from the Materials Project or the Crystallography Open Database and relaxing it with the learned potential PET-OMat"}, "ground_state": {"method": "r²SCAN", "program": "dft", "energy_above_hull_meV_per_atom": 0, "magnetic_order": "none"}, "notes_on_the_results": {"notes": ["The free electrons' plasma energy is 3.31 eV (3.8 across c and 1.8 along c). The plasmon is given for light polarised across c, where the crystal conducts best. That polarisation's ε₁ first rises through zero at 0.93 eV, but with an ε₂ of 8.7 that is too damped to count as a plasmon. The lowest zero that is sharp, or has little loss, is the plasmon at 12.23 eV.", "Up to 8 eV, the mean ε₂ of the transitions between bands has a local peak of 17 at 3.4 eV. For light polarised across c, the ε₂ of the transitions between bands is already over 1 at 0.3 eV, the lowest energy that is looked at, so no onset is given. A clear window, in which it stays under 1 just above the plasmon, is looked for only where the plasmon lies under 5 eV.", "At 633 nm, by axis, ε is 11 + 6.3i across c and −0.58 + 9.9i along c. Depending on the polarisation, it reflects 33% across c and 43% along c, a contrast of 11 points by the unrounded values.", "Between 0.5 and 5 eV, a small sphere of it in water absorbs with its most prominent peak at 2.60 eV, where its cross-section for each volume is 16 μm² per μm³ and ε is 1.5 + 4.5i for the polarisation that absorbs most. By 5 eV that cross-section has risen further, to 76. The sphere's plasmon needs ε₁ near −3.5 and a small ε₂.", "From 3.49 eV to 4.33 eV, ε₁ is negative for one polarisation and positive for another, and that is the widest of several such stretches. But to count as hyperbolic it has to be larger in size than ε₂ in both, and no such range is 0.05 eV wide. Within that stretch it comes nearest at 4.04 eV, where ε is −7.7 + 13i across c and 6.9 + 12i along c."]}, "run_times": {"this_property": ["r²SCAN single point with independent-particle optics (15 atoms, 200 k-points, 172 bands, k·p interpolation between the k-points): 2.6 min on 4 vCPUs (AMD EPYC)."]}}